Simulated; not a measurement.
{"formula": "CuB2O4", "space_group": "I-42d", "property": "surface energy and band edges", "of": {"face": "(3 0 1)", "terminations": ["half a plane of O, with CuBO (out of CuBO2) at 0.26 Å, CuBO at 0.63 Å, O at 0.76 Å, O at 0.89 Å, CuB3O4 at 1.04 Å, O at 1.20 Å, O at 1.32 Å, CuBO at 1.45 Å, CuBO2 at 1.82 Å, 2 O at 2.11 Å and BO2 at 2.26 Å beneath it as cut", "O (out of CuBO2), with half a plane of O at 0.33 Å and BO2 at 0.46 Å beneath it as cut"]}, "method": {"name": "r²SCAN on a slab", "program": "dft"}, "notes": ["The cut isn't flat, but goes round some atoms.", "The slab's two sides differ, so its energy and stress are their means, and any pair of numbers is in the order of the terminations.", "The slab is bare and stoichiometric. A learned potential (PET-OMat) chose its cut.", "The remaining notes are on the crystal's structure and ground state.", "r²SCAN can choose the wrong magnetic order, or give one to a crystal that really has none."], "caution": "Some of these results are doubtful; see the notes after them.", "structure": {"cell": {"a": 11.483, "c": 5.626}, "sites": [["Cu", "4a", 0, 0, 0], ["Cu", "8d", 0.4182, 0.25, 0.125], ["B", "8d", 0.9995, 0.25, 0.125], ["B", "16e", 0.1477, 0.6851, 0.4473], ["O", "8d", 0.2528, 0.25, 0.125], ["O", "8d", 0.5837, 0.25, 0.125], ["O", "16e", 0.0697, 0.6588, 0.2448], ["O", "16e", 0.074, 0.1879, 0.2979]], "relaxed_in": "r²SCAN", "starting_structure": "a measured one from the Crystallography Open Database", "slab": {"atoms": 252, "thickness_A": 19.0, "surface_cell": {"a": 11.48, "b": 11.71, "gamma": 60.6}}}, "values": {"mean_surface_energy_J_per_m2": null, "ionisation_energy_eV": null, "electron_affinity_eV": null}, "ground_state": {"method": "r²SCAN", "program": "dft", "energy_above_hull_meV_per_atom": 0, "magnetic_order": "ferrimagnetic", "kind_of_order_is_decided_in_this_method": false}, "notes_on_the_results": {"notes": ["As cut, the slab has an electric field inside, from a polar cut or from charge that passes between its sides, and it wasn't relaxed. Another termination of this face needn't have one. Such a field tilts a slab's levels, and makes its energy depend on its thickness. So its figures are unreliable, and none is given as a value.", "The cut breaks 6.8 B–O (1.45 to 1.48 Å) and 6.0 Cu–O (1.90 to 1.99 Å) bonds per nm², besides 0.9 Cu–O (2.86 Å) contacts, for the two new faces together.", "The remaining notes are on the crystal's structure and ground state.", "The magnetic order is undecided, since the lowest states are too close to rank with confidence.", "The gap depends on the order: in r²SCAN and on the same k-points, another state, with opposed spins and no net moment, has a gap that is 0.13 eV wider.", "Without a U, the gap in r²SCAN of a compound with moments on an open d shell can be several times too narrow."], "on_the_method": {"known_error": "None applies, since it gives no value."}}, "run_times": {"this_property": ["The learned potential PET-OMat, first guess at the structure, which DFT may not use (42 atoms): 15 s on 4 vCPUs (AMD EPYC).", "The learned potential PET-OMat, screening and relaxations of candidate slabs, 9 runs: from 9 s (at most 96 atoms) to 9.4 min (at most 200 atoms, 8 faces) on 16 vCPUs (AMD EPYC), summing to 29 min.", "r²SCAN single point, 20 runs (spin-polarised): from 24 s (42 atoms, 32 k-points) to 8.1 min (210 atoms, 8 k-points, cell with vacuum) on 16 vCPUs (AMD EPYC), summing to 72 min.", "r²SCAN single point, 5 runs (spin-polarised, cell with vacuum): from 11 min to 27 min (both of those: 252 atoms, 25 k-points) on 32 vCPUs, summing to 76 min.", "r²SCAN relaxation in a fixed cell, 2 runs (spin-polarised, cell with vacuum, 5 steps): 56 s (84 atoms, 6 k-points) and 2.8 min (126 atoms, 12 k-points) on 16 vCPUs (AMD EPYC).", "r²SCAN single point with band energies, 2 runs (spin-polarised): 13 s (42 atoms, 24 k-points, bands at 1 k-point) and 6.4 min (126 atoms, 20 k-points, bands at 29 k-points, cell with vacuum) on 16 vCPUs (AMD EPYC).", "HSE06 single point with band energies (42 atoms, 24 k-points, bands at 3 k-points, spin-polarised): 3.0 min on 16 vCPUs (AMD EPYC).", "HSE06 single point (84 atoms, 6 k-points, spin-polarised, cell with vacuum): 4.2 min on 16 vCPUs (AMD EPYC).", "Together these used 72 vCPU-hours.", "These runs were for 7 cuts of its faces together."]}}